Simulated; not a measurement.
{"material": "Al(111) on B₂O₃(01−11) (trigonal boria structure)", "family": "metal films on ceramics with which they would react", "design": {"metal": "Al(111)", "substrate": "B2O3(01-11)"}, "interface": "Al(111) on B₂O₃(01−11) (trigonal boria structure)", "metal_structure": "fcc", "model": "A clean film on a clean face, at 0 K. It is strained to a common cell with at least six of its atoms to a layer, and never to a smaller one or a multiple of that, even where the two lattices match, so it usually meets the face at many different sites. The work of adhesion is the work to part them, or twice the metal's surface energy if that is less. The contact angle follows from it by the Young–Dupré equation.", "method": "r²SCAN+rVV10 with PAW at 450 eV, in the DFT code. The learned potential PET-MAD searched for the face's reconstruction and the film's placing, and DFT relaxed the lowest that it found, with the ceramic's lower half held and the film's outer layers rigid. There is no dipole correction. Each material's crystal and surface energy, and an insulator's band edges, were calculated once beforehand, and aren't among this design's timed runs.", "check_against_measurements": {"summary": "This method failed its check. On 45 pairs that would react, changes in the work of adhesion were 1.3 J/m² from those of liquid drops, mostly read at second hand, where 0.45 was allowed and predicting none gives 0.94. Under half of the large changes had the right sign. The drops' works were divided by 0.78, for temperature. A real drop lies on the products of its reaction, while this film lies on the unreacted crystal. The angle was not scored, and the height and any barrier are unchecked.", "properties": {}}, "known_limit": "The work to part is the strained film's, while the metal's surface energy is the unstrained one. The contact angle, the cap on the work of adhesion and any interface energy therefore mix the two, and may be biased where the strain changes the film's area by over 5%, as it does in this cell. The size of that bias wasn't calculated.", "work_of_adhesion_J_per_m2": 0.23, "work_to_part_J_per_m2": 0.23, "work_to_part_before_sides_relax_J_per_m2": 0.24, "work_to_part_by_PET_MAD_J_per_m2": 0.1, "given_back_as_sides_relax_J_per_m2": {"film": 0.0, "ceramic": 0.0}, "contact_angle_degrees": 141, "metal_surface_energy_J_per_m2": 1.03, "ceramic_surface_energy_mean_of_both_faces_J_per_m2": 0.57, "first_layer_above_highest_ceramic_atom_angstrom": 2.9, "first_layer_to_nearest_ceramic_atom": {"Al–O": {"least_angstrom": 2.87, "mean_angstrom": 3.54, "film_atoms": 18, "film_atoms_near_the_least": 1, "near_means_within_angstrom": 0.35}, "Al–B": {"least_angstrom": 3.45, "mean_angstrom": 3.94, "film_atoms": 18, "film_atoms_near_the_least": 6, "near_means_within_angstrom": 0.35}}, "in_the_top_angstrom_of_a_cell_of_the_bare_face": "4 O and 3 B", "area_angstrom2": 117.2, "film_principal_strains": [0.0075, -0.0623], "angle_as_laid_between_film_shortest_in_plane_bond_and_face_shortest_repeat_degrees": 10.3, "k_mesh": [3, 2, 1], "electron_barrier_with_HSE06_edges_eV": 2.75, "ceramic_HSE06_gap_on_its_mesh_eV": 8.53, "barrier_range_over_the_middle_atoms_eV": 0.31, "barrier_definition": "The bulk's HSE06 conduction edge, lined up on the electrostatic potential at the slab's middle atoms, less the slab's r²SCAN+rVV10 Fermi level. The range is the span of those atoms' line-ups. That span is between single sites of a thin, relaxed slab, and isn't the mean's error. In 173 test designs the innermost atoms alone moved the mean by at most about 0.25 eV.", "bulk_HSE06_and_r2SCAN_edges_seconds_on_16_CPUs": 144, "crystals": ["B₂O₃ is indexed in P3121, with a = 4.324 Å, c = 8.221 Å, as DFT relaxed it. It started from the Crystallography Open Database's entry 1510796, which PET-MAD relaxed first."], "structure_relaxed_by_PET_MAD": {"cell_angstrom": [[2.162, 9.034, 0.0], [-12.971, 0.0, 0.0], [0.0, 0.0, 30.473]], "elements": ["O", "O", "O", "B", "B", "B", "O", "O", "O", "O", "O", "O", "B", "B", "B", "O", "O", "O", "B", "B", "B", "O", "O", "O", "B", "B", "B", "O", "O", "O", "B", "B", "B", "O", "O", "O", "O", "O", "O", "B", "B", "B", "O", "O", "O", "O", "O", "O", "B", "B", "B", "O", "O", "O", "O", "O", "O", "B", "B", "B", "O", "O", "O", "B", "B", "B", "O", "O", "O", "B", "B", "B", "O", "O", "O", "B", "B", "B", "O", "O", "O", "O", "O", "O", "B", "B", "B", "O", "O", "O", "O", "O", "O", "B", "B", "B", "O", "O", "O", "O", "O", "O", "B", "B", "B", "O", "O", "O", "B", "B", "B", "O", "O", "O", "B", "B", "B", "O", "O", "O", "B", "B", "B", "O", "O", "O", "O", "O", "O", "B", "B", "B", "O", "O", "O", "Al", "Al", "Al", "Al", "Al", "Al", "Al", "Al", "Al", "Al", "Al", "Al", "Al", "Al", "Al", "Al", "Al", "Al", "Al", "Al", "Al", "Al", "Al", "Al", "Al", "Al", "Al", "Al", "Al", "Al", "Al", "Al", "Al", "Al", "Al", "Al", "Al", "Al", "Al", "Al", "Al", "Al", "Al", "Al", "Al", "Al", "Al", "Al", "Al", "Al", "Al", "Al", "Al", "Al", "Al", "Al", "Al", "Al", "Al", "Al", "Al", "Al", "Al", "Al", "Al", "Al", "Al", "Al", "Al", "Al", "Al", "Al"], "positions_angstrom": [[-6.876, 1.654, 5.5], [-2.552, 1.654, 5.5], [-11.2, 1.654, 5.5], [-6.295, 0.506, 5.929], [-1.971, 0.506, 5.929], [-10.619, 0.506, 5.929], [-9.105, 8.329, 5.776], [-4.781, 8.329, 5.776], [-0.458, 8.329, 5.776], [-8.33, 3.383, 6.043], [-4.006, 3.383, 6.043], [0.318, 3.383, 6.043], [-7.436, 2.461, 6.46], [-3.112, 2.461, 6.46], [-11.76, 2.461, 6.46], [-5.858, 4.724, 6.381], [-1.534, 4.724, 6.381], [-10.182, 4.724, 6.381], [-8.817, 4.572, 6.436], [-4.493, 4.572, 6.436], [-0.169, 4.572, 6.436], [-5.186, 0.568, 6.755], [-0.862, 0.568, 6.755], [-9.51, 0.568, 6.755], [-6.646, 5.764, 6.763], [-2.322, 5.764, 6.763], [-10.969, 5.764, 6.763], [-8.018, 5.652, 6.752], [-3.695, 5.652, 6.752], [0.629, 5.652, 6.752], [-9.37, 7.736, 6.985], [-5.046, 7.736, 6.985], [-0.722, 7.736, 6.985], [-6.144, 6.954, 7.182], [-1.82, 6.954, 7.182], [-10.468, 6.954, 7.182], [-7.13, 2.213, 7.79], [-2.806, 2.213, 7.79], [-11.453, 2.213, 7.79], [-5.494, 0.044, 7.98], [-1.17, 0.044, 7.98], [-9.818, 0.044, 7.98], [-8.699, 8.184, 8.108], [-4.375, 8.184, 8.108], [-0.051, 8.184, 8.108], [-8.79, 3.432, 8.932], [-4.467, 3.432, 8.932], [-0.143, 3.432, 8.932], [-7.719, 2.578, 8.971], [-3.395, 2.578, 8.971], [-12.043, 2.578, 8.971], [-4.79, 0.453, 9.068], [-0.466, 0.453, 9.068], [-9.113, 0.453, 9.068], [-6.159, 4.891, 9.532], [-1.835, 4.891, 9.532], [-10.483, 4.891, 9.532], [-9.447, 4.095, 9.93], [-5.123, 4.095, 9.93], [-0.8, 4.095, 9.93], [-8.012, 6.233, 9.938], [-3.688, 6.233, 9.938], [0.635, 6.233, 9.938], [-6.65, 6.078, 9.995], [-2.326, 6.078, 9.995], [-10.973, 6.078, 9.995], [-7.139, 2.162, 10.154], [-2.815, 2.162, 10.154], [-11.463, 2.162, 10.154], [-8.812, 7.3, 10.249], [-4.486, 7.3, 10.247], [-0.164, 7.3, 10.248], [-10.173, 7.143, 10.331], [-5.85, 7.142, 10.332], [-1.528, 7.144, 10.327], [-5.088, 0.189, 10.381], [-0.77, 0.195, 10.382], [-9.415, 0.192, 10.381], [-8.3, 8.454, 10.796], [-3.982, 8.457, 10.792], [0.34, 8.458, 10.789], [-9.11, 3.875, 11.25], [-4.787, 3.882, 11.252], [-0.458, 3.88, 11.246], [-7.701, 1.718, 11.323], [-3.364, 1.705, 11.323], [-12.025, 1.718, 11.325], [-8.746, 0.85, 11.391], [-4.429, 0.85, 11.387], [-0.108, 0.853, 11.387], [-6.515, 5.198, 12.231], [-2.19, 5.189, 12.231], [-10.852, 5.18, 12.227], [-5.486, 4.29, 12.32], [-1.153, 4.283, 12.325], [-9.821, 4.272, 12.324], [-7.123, 2.087, 12.554], [-2.774, 2.07, 12.52], [-11.439, 2.084, 12.526], [-8.31, 6.383, 13.176], [-3.975, 6.37, 13.193], [0.351, 6.392, 13.175], [-7.226, 5.593, 13.333], [-2.864, 5.596, 13.353], [-11.522, 5.612, 13.346], [-10.169, 7.703, 13.584], [-5.842, 7.673, 13.597], [-1.519, 7.695, 13.593], [-8.804, 7.582, 13.583], [-4.464, 7.57, 13.577], [-0.144, 7.584, 13.583], [-9.509, 3.733, 13.553], [-5.202, 3.716, 13.549], [-0.842, 3.74, 13.551], [-6.646, 8.734, 13.912], [-2.318, 8.773, 13.885], [2.0, 8.778, 13.903], [-8.001, 8.609, 13.98], [-3.686, 8.625, 13.939], [0.641, 8.623, 13.979], [-7.421, 1.776, 13.84], [-3.08, 1.823, 13.834], [-11.755, 1.848, 13.841], [-8.302, 0.896, 14.328], [-4.004, 0.937, 14.28], [-12.642, 0.934, 14.3], [-7.007, 4.921, 14.531], [-2.617, 4.97, 14.556], [-11.252, 5.008, 14.56], [-6.27, 3.786, 14.38], [-1.942, 3.775, 14.375], [-10.612, 3.799, 14.379], [-6.796, 2.573, 14.886], [-2.509, 2.618, 14.814], [-11.189, 2.651, 14.822], [-10.481, 5.327, 17.944], [-7.693, 4.749, 17.921], [-8.533, 7.306, 17.954], [-11.541, 0.796, 17.935], [-5.001, 4.301, 17.89], [-5.807, 6.843, 17.978], [-8.75, 0.353, 17.88], [-9.571, 2.828, 17.917], [-2.222, 3.845, 17.977], [-3.092, 6.375, 17.959], [-3.922, 8.956, 17.884], [-6.864, 2.353, 16.858], [0.577, 3.314, 17.918], [-0.297, 5.828, 17.964], [-1.133, 8.347, 17.957], [-4.157, 1.835, 17.848], [1.646, 7.838, 17.976], [-1.367, 1.321, 17.918], [-10.854, 3.827, 20.31], [-8.085, 3.32, 20.283], [-8.936, 5.832, 20.315], [-9.764, 8.351, 20.307], [-5.343, 2.816, 20.248], [-6.174, 5.314, 20.294], [-7.008, 7.84, 20.31], [-9.996, 1.32, 20.277], [-2.573, 2.324, 20.302], [-3.418, 4.831, 20.324], [-4.252, 7.345, 20.315], [-7.251, 0.823, 20.262], [0.201, 1.824, 20.299], [-0.643, 4.333, 20.308], [-1.494, 6.848, 20.318], [-4.501, 0.328, 20.269], [1.275, 6.343, 20.321], [0.434, 8.857, 20.31], [-11.256, 2.304, 22.67], [-8.493, 1.802, 22.67], [-9.334, 4.312, 22.67], [-10.175, 6.821, 22.67], [-5.731, 1.3, 22.67], [-6.572, 3.81, 22.67], [-7.412, 6.319, 22.67], [-8.253, 8.829, 22.67], [-2.968, 0.798, 22.67], [-3.809, 3.308, 22.67], [-4.65, 5.817, 22.67], [-5.491, 8.327, 22.67], [-0.206, 0.296, 22.67], [-1.047, 2.806, 22.67], [-1.888, 5.315, 22.67], [-2.728, 7.825, 22.67], [0.875, 4.814, 22.67], [0.034, 7.323, 22.67], [-10.535, 5.315, 24.973], [-7.773, 4.814, 24.973], [-8.614, 7.323, 24.973], [-11.616, 0.798, 24.973], [-5.01, 4.312, 24.973], [-5.851, 6.821, 24.973], [-8.854, 0.296, 24.973], [-9.694, 2.806, 24.973], [-2.248, 3.81, 24.973], [-3.089, 6.319, 24.973], [-3.929, 8.829, 24.973], [-6.932, 2.304, 24.973], [0.515, 3.308, 24.973], [-0.326, 5.817, 24.973], [-1.167, 8.327, 24.973], [-4.17, 1.802, 24.973], [1.596, 7.825, 24.973], [-1.407, 1.3, 24.973]]}, "structure_relaxed_by_DFT": {"cell_angstrom": [[2.162, 9.034, 0.0], [-12.971, 0.0, 0.0], [0.0, 0.0, 30.473]], "elements": ["O", "O", "O", "B", "B", "B", "O", "O", "O", "O", "O", "O", "B", "B", "B", "O", "O", "O", "B", "B", "B", "O", "O", "O", "B", "B", "B", "O", "O", "O", "B", "B", "B", "O", "O", "O", "O", "O", "O", "B", "B", "B", "O", "O", "O", "O", "O", "O", "B", "B", "B", "O", "O", "O", "O", "O", "O", "B", "B", "B", "O", "O", "O", "B", "B", "B", "O", "O", "O", "B", "B", "B", "O", "O", "O", "B", "B", "B", "O", "O", "O", "O", "O", "O", "B", "B", "B", "O", "O", "O", "O", "O", "O", "B", "B", "B", "O", "O", "O", "O", "O", "O", "B", "B", "B", "O", "O", "O", "B", "B", "B", "O", "O", "O", "B", "B", "B", "O", "O", "O", "B", "B", "B", "O", "O", "O", "O", "O", "O", "B", "B", "B", "O", "O", "O", "Al", "Al", "Al", "Al", "Al", "Al", "Al", "Al", "Al", "Al", "Al", "Al", "Al", "Al", "Al", "Al", "Al", "Al", "Al", "Al", "Al", "Al", "Al", "Al", "Al", "Al", "Al", "Al", "Al", "Al", "Al", "Al", "Al", "Al", "Al", "Al", "Al", "Al", "Al", "Al", "Al", "Al", "Al", "Al", "Al", "Al", "Al", "Al", "Al", "Al", "Al", "Al", "Al", "Al", "Al", "Al", "Al", "Al", "Al", "Al", "Al", "Al", "Al", "Al", "Al", "Al", "Al", "Al", "Al", "Al", "Al", "Al"], "positions_angstrom": [[-6.876, 1.654, 5.5], [-2.552, 1.654, 5.5], [-11.2, 1.654, 5.5], [-6.295, 0.506, 5.929], [-1.971, 0.506, 5.929], [-10.619, 0.506, 5.929], [-9.105, 8.329, 5.776], [-4.781, 8.329, 5.776], [-0.458, 8.329, 5.776], [-8.33, 3.383, 6.043], [-4.006, 3.383, 6.043], [0.318, 3.383, 6.043], [-7.436, 2.461, 6.46], [-3.112, 2.461, 6.46], [-11.76, 2.461, 6.46], [-5.858, 4.724, 6.381], [-1.534, 4.724, 6.381], [-10.182, 4.724, 6.381], [-8.817, 4.572, 6.436], [-4.493, 4.572, 6.436], [-0.169, 4.572, 6.436], [-5.186, 0.568, 6.755], [-0.862, 0.568, 6.755], [-9.51, 0.568, 6.755], [-6.646, 5.764, 6.763], [-2.322, 5.764, 6.763], [-10.969, 5.764, 6.763], [-8.018, 5.652, 6.752], [-3.695, 5.652, 6.752], [0.629, 5.652, 6.752], [-9.37, 7.736, 6.985], [-5.046, 7.736, 6.985], [-0.722, 7.736, 6.985], [-6.144, 6.954, 7.182], [-1.82, 6.954, 7.182], [-10.468, 6.954, 7.182], [-7.13, 2.213, 7.79], [-2.806, 2.213, 7.79], [-11.453, 2.213, 7.79], [-5.494, 0.044, 7.98], [-1.17, 0.044, 7.98], [-9.818, 0.044, 7.98], [-8.699, 8.184, 8.108], [-4.375, 8.184, 8.108], [-0.051, 8.184, 8.108], [-8.79, 3.432, 8.932], [-4.467, 3.432, 8.932], [-0.143, 3.432, 8.932], [-7.719, 2.578, 8.971], [-3.395, 2.578, 8.971], [-12.043, 2.578, 8.971], [-4.79, 0.453, 9.068], [-0.466, 0.453, 9.068], [-9.113, 0.453, 9.068], [-6.159, 4.891, 9.532], [-1.835, 4.891, 9.532], [-10.483, 4.891, 9.532], [-9.447, 4.095, 9.93], [-5.123, 4.095, 9.93], [-0.8, 4.095, 9.93], [-8.012, 6.233, 9.938], [-3.688, 6.233, 9.938], [0.635, 6.233, 9.938], [-6.65, 6.078, 9.995], [-2.326, 6.078, 9.995], [-10.973, 6.078, 9.995], [-7.139, 2.162, 10.154], [-2.815, 2.162, 10.154], [-11.463, 2.162, 10.154], [-8.81, 7.298, 10.265], [-4.487, 7.297, 10.267], [-0.163, 7.298, 10.265], [-10.175, 7.151, 10.309], [-5.852, 7.149, 10.313], [-1.528, 7.151, 10.309], [-5.095, 0.201, 10.39], [-0.771, 0.201, 10.39], [-9.418, 0.201, 10.39], [-8.309, 8.461, 10.785], [-3.986, 8.461, 10.785], [0.338, 8.461, 10.784], [-9.107, 3.878, 11.238], [-4.785, 3.88, 11.239], [-0.457, 3.88, 11.237], [-7.701, 1.733, 11.335], [-3.377, 1.731, 11.332], [-12.026, 1.733, 11.332], [-8.758, 0.864, 11.384], [-4.436, 0.865, 11.383], [-0.111, 0.864, 11.383], [-6.519, 5.208, 12.189], [-2.19, 5.213, 12.178], [-10.84, 5.215, 12.178], [-5.486, 4.304, 12.322], [-1.156, 4.31, 12.317], [-9.809, 4.307, 12.318], [-7.114, 2.107, 12.516], [-2.785, 2.107, 12.505], [-11.436, 2.113, 12.506], [-8.308, 6.422, 13.112], [-3.98, 6.429, 13.093], [0.345, 6.438, 13.091], [-7.211, 5.64, 13.306], [-2.881, 5.651, 13.292], [-11.524, 5.663, 13.293], [-10.184, 7.722, 13.555], [-5.86, 7.711, 13.564], [-1.534, 7.723, 13.557], [-8.811, 7.606, 13.551], [-4.486, 7.604, 13.55], [-0.161, 7.615, 13.543], [-9.508, 3.783, 13.545], [-5.183, 3.773, 13.547], [-0.853, 3.786, 13.543], [-6.658, 8.789, 13.882], [-2.335, 8.799, 13.88], [1.991, 8.802, 13.875], [-8.022, 8.646, 13.931], [-3.7, 8.645, 13.938], [0.626, 8.657, 13.927], [-7.427, 1.858, 13.838], [-3.107, 1.871, 13.827], [-11.761, 1.881, 13.827], [-8.333, 0.953, 14.263], [-4.016, 0.966, 14.251], [-12.656, 0.965, 14.255], [-6.968, 5.021, 14.507], [-2.637, 5.042, 14.495], [-11.275, 5.063, 14.5], [-6.284, 3.828, 14.376], [-1.962, 3.842, 14.364], [-10.615, 3.855, 14.369], [-6.86, 2.663, 14.803], [-2.548, 2.685, 14.78], [-11.216, 2.705, 14.781], [-10.486, 5.369, 17.704], [-7.727, 4.879, 17.705], [-8.563, 7.385, 17.667], [-11.569, 0.853, 17.727], [-4.962, 4.368, 17.711], [-5.798, 6.884, 17.665], [-8.798, 0.363, 17.694], [-9.639, 2.865, 17.739], [-2.197, 3.863, 17.805], [-3.041, 6.373, 17.678], [-3.88, 8.884, 17.675], [-6.888, 2.367, 17.658], [0.546, 3.36, 17.738], [-0.282, 5.868, 17.676], [-1.118, 8.38, 17.677], [-4.134, 1.855, 17.712], [1.646, 7.876, 17.686], [-1.36, 1.348, 17.724], [-10.881, 3.844, 20.088], [-8.117, 3.342, 20.08], [-8.962, 5.851, 20.057], [-9.802, 8.354, 20.058], [-5.363, 2.837, 20.074], [-6.198, 5.353, 20.062], [-7.041, 7.856, 20.049], [-10.042, 1.329, 20.086], [-2.602, 2.329, 20.105], [-3.443, 4.851, 20.096], [-4.279, 7.357, 20.045], [-7.282, 0.827, 20.072], [0.163, 1.829, 20.093], [-0.665, 4.35, 20.086], [-1.516, 6.853, 20.048], [-4.523, 0.324, 20.061], [1.247, 6.354, 20.062], [0.403, 8.855, 20.062], [-11.272, 2.333, 22.473], [-8.51, 1.831, 22.473], [-9.35, 4.341, 22.473], [-10.191, 6.85, 22.473], [-5.747, 1.33, 22.473], [-6.588, 3.839, 22.473], [-7.429, 6.348, 22.473], [-8.27, 8.858, 22.473], [-2.985, 0.828, 22.473], [-3.826, 3.337, 22.473], [-4.666, 5.847, 22.473], [-5.507, 8.356, 22.473], [-0.222, 0.326, 22.473], [-1.063, 2.835, 22.473], [-1.904, 5.345, 22.473], [-2.745, 7.854, 22.473], [0.858, 4.843, 22.473], [0.018, 7.352, 22.473], [-10.552, 5.345, 24.776], [-7.789, 4.843, 24.776], [-8.63, 7.352, 24.776], [-11.633, 0.828, 24.776], [-5.027, 4.341, 24.776], [-5.868, 6.85, 24.776], [-8.87, 0.326, 24.776], [-9.711, 2.835, 24.776], [-2.264, 3.839, 24.776], [-3.105, 6.348, 24.776], [-3.946, 8.858, 24.776], [-6.948, 2.333, 24.776], [0.498, 3.337, 24.776], [-0.343, 5.847, 24.776], [-1.183, 8.356, 24.776], [-4.186, 1.832, 24.776], [1.579, 7.854, 24.776], [-1.424, 1.33, 24.776]]}, "notes_on_the_results": {"warnings": ["By PET-MAD's energies of known phases, these two would react, by 0.55 eV an atom. This is their contact before any new phase has grown."]}, "run_times": ["search of a film's placings with PET-MAD (207 atoms): 198 s on 16 vCPUs (AMD EPYC).", "r²SCAN+rVV10 relaxation of a slab, 5 runs (72 to 207 atoms): 44 to 572 s each on 16 vCPUs (Intel Xeon).", "r²SCAN+rVV10 levels of a slab (207 atoms): 80 s on 16 vCPUs (Intel Xeon)."]}